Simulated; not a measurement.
{"formula": "Mg2PSe", "space_group": "R3m", "property": "phonon spectrum", "method": {"name": "harmonic phonons by finite displacements in r²SCAN", "program": "The DFT code for the forces and phonopy 4.13 for the interpolation, with our own scripts for the force constants and sums", "known_error": "In our tests of r²SCAN on insulators without moments, the highest optical frequency at Γ, without any longitudinal shift, was typically 1.3% from the measured one (91 crystals) and the entropy at 298 K 1.2% (62), with nine in ten within about 6 and 4%, but one soft polar mode was 30% too low."}, "notes": ["The force constants are from frozen waves at 4 distinct wavevectors, on a superlattice that is at least 7 Å across.", "The LO–TO splitting is from Born charges and ε∞ found by perturbation theory with r²SCAN.", "The optical frequencies at Γ are without the shift of the longitudinal modes.", "On a superlattice under 10 Å across the displacements may be off by 5% or more, since it has few of the long waves on which they rest.", "The sums over the modes are given whether or not the crystal survives to each temperature, and leave out anharmonicity and thermal expansion.", "An instability between the calculated wavevectors could be missed, as could a weak one to a uniform strain.", "The Debye temperature is that of a Debye spectrum with the same mean frequency, and can lie far from the usual one, which rests on the sound waves.", "The dispersion's lines are in the reciprocal axes of the conventional cell, and run from Γ up to the wave that doubles the primitive cell. A point with * is interpolated, which is least sure for the lowest branches, and can make a real mode imaginary. At ζ = 0 the longitudinal modes have their shift for that direction. On a superlattice under 10 Å across, a low mode with * can be off by half or more, as one was in our test of HfVGe.", "Wavevectors q are in the reciprocal axes of the conventional cell."], "values": {"has_imaginary_modes": false, "highest_frequency_cm-1": 395, "optical_frequencies_at_gamma_cm-1": [71, 71, 87, 87, 111, 111, 145, 148, 164, 164, 202, 215, 215, 244, 244, 284, 296, 334, 334, 337, 387], "highest_longitudinal_frequency_at_gamma_cm-1": 391, "frequencies_at_zone_boundary_cm-1": {"q = (0, 0, 3/2)": [38, 38, 46, 46, 88, 92, 98, 98, 109, 109, 163, 163, 177, 216, 216, 243, 243, 280, 287, 314, 331, 334, 334, 387], "q = (1/2, 0, 1/2)": [87, 98, 105, 109, 117, 132, 132, 145, 154, 165, 169, 177, 180, 188, 198, 213, 238, 252, 257, 299, 328, 343, 346, 395], "q = (0, 1/2, 1)": [87, 97, 110, 113, 114, 128, 130, 141, 158, 164, 169, 178, 185, 199, 201, 206, 214, 256, 278, 294, 331, 338, 343, 395]}, "dispersion_cm-1": {"(ζ, 0, 0)": {"ζ = 0": [0, 0, 0, 71, 73, 87, 88, 111, 112, 145, 148, 164, 180, 202, 215, 243, 244, 253, 284, 296, 334, 337, 387, 391], "ζ = 3/8*": [83, 93, 100, 109, 111, 123, 130, 143, 151, 164, 169, 181, 191, 198, 199, 218, 241, 255, 259, 278, 318, 342, 358, 394], "ζ = 3/4*": [65, 73, 84, 91, 109, 115, 118, 133, 145, 165, 169, 175, 193, 200, 203, 235, 245, 250, 263, 289, 300, 340, 372, 391], "ζ = 9/8*": [48, 49, 64, 74, 86, 95, 114, 116, 118, 131, 163, 169, 189, 207, 211, 244, 245, 252, 277, 299, 321, 336, 373, 385], "ζ = 3/2": [87, 97, 110, 113, 114, 128, 130, 141, 158, 164, 169, 178, 185, 199, 201, 206, 214, 256, 278, 294, 331, 338, 343, 395]}, "(ζ, ζ, 0)": {"ζ = 0": [0, 0, 0, 71, 73, 87, 88, 111, 112, 145, 148, 164, 180, 202, 215, 243, 244, 253, 284, 296, 334, 337, 387, 391], "ζ = 1/6*": [76, 81, 98, 103, 109, 117, 130, 141, 145, 164, 169, 177, 188, 198, 205, 227, 240, 258, 265, 278, 298, 348, 365, 391], "ζ = 1/4*": [100, 104, 115, 121, 124, 134, 145, 154, 159, 164, 173, 177, 181, 189, 194, 221, 230, 241, 274, 277, 315, 331, 359, 392], "ζ = 1/3*": [109, 110, 113, 130, 134, 140, 142, 159, 162, 166, 172, 178, 188, 190, 206, 214, 221, 231, 274, 291, 302, 319, 364, 391], "ζ = 1/2": [87, 97, 110, 113, 114, 128, 130, 141, 158, 164, 169, 178, 185, 199, 201, 206, 214, 256, 278, 294, 331, 338, 343, 395]}, "(0, 0, ζ)": {"ζ = 0": [0, 0, 0, 71, 71, 87, 87, 111, 111, 147, 162, 164, 164, 215, 215, 244, 244, 280, 294, 301, 334, 334, 337, 387], "ζ = 3/8*": [11, 11, 24, 67, 67, 89, 89, 111, 111, 140, 164, 164, 166, 215, 215, 244, 244, 280, 292, 303, 334, 334, 336, 387], "ζ = 3/4*": [21, 21, 47, 60, 60, 94, 94, 110, 110, 126, 163, 163, 172, 215, 215, 243, 243, 280, 290, 308, 334, 334, 335, 387], "ζ = 9/8*": [31, 31, 52, 52, 69, 97, 97, 109, 109, 109, 163, 163, 176, 216, 216, 243, 243, 280, 288, 312, 332, 334, 334, 387], "ζ = 3/2": [38, 38, 46, 46, 88, 92, 98, 98, 109, 109, 163, 163, 177, 216, 216, 243, 243, 280, 287, 314, 331, 334, 334, 387]}}, "density_of_states": {"bin_width_cm-1": 20, "percent_of_modes": [0, 0, 1, 2, 7, 11, 10, 6, 12, 9, 7, 4, 6, 5, 3, 3, 3, 4, 2, 4]}, "mean_frequency_cm-1": 199, "mean_frequency_by_element_cm-1": {"Mg": 214, "P": 248, "Se": 122}, "debye_temperature_of_the_mean_frequency_K": 382, "widest_gap_cm-1": 0, "zero_point_energy_meV_per_atom": 37.1, "vibrational_free_energy_meV_per_atom": {"50 K": 37, "100 K": 34, "200 K": 18, "298 K": -8, "600 K": -129, "1000 K": -349}, "vibrational_entropy_J_per_K_mol_atoms": {"50 K": 2.2, "100 K": 8.7, "200 K": 20.9, "298 K": 29.6, "600 K": 46.2, "1000 K": 58.8}, "isochoric_heat_capacity_J_per_K_mol_atoms": {"50 K": 5.4, "100 K": 13.7, "200 K": 20.7, "298 K": 22.8, "600 K": 24.4, "1000 K": 24.7}, "isochoric_specific_heat_at_298_K_J_per_g_K": 0.576, "mean_on_site_force_constant_N_per_m": {"Mg": 74, "P": 130, "Se": 76}, "rms_displacement_along_one_axis_at_298_K_Å": {"Mg": 0.107, "P": 0.094, "Se": 0.095}, "rms_displacement_along_one_axis_at_0_K_Å": {"Mg": 0.061, "P": 0.053, "Se": 0.044}, "rms_displacement_by_axis_at_298_K_Å": {"Mg": {"c": 0.106, "perpendicular to c": 0.107}, "P": {"c": 0.093, "perpendicular to c": 0.094}, "Se": {"c": 0.091, "perpendicular to c": 0.097}}}, "structure": {"cell": {"a": 3.98, "c": 34.365}, "sites": [["Mg", "3a", 0, 0, 0], ["Mg", "3a", 0, 0, 0.0933], ["Mg", "3a", 0, 0, 0.2423], ["Mg", "3a", 0, 0, 0.501], ["P", "3a", 0, 0, 0.8], ["P", "3a", 0, 0, 0.8686], ["Se", "3a", 0, 0, 0.3796], ["Se", "3a", 0, 0, 0.6218]], "relaxed_in": "r²SCAN", "starting_structure": "a calculated one from the Alexandria database"}, "ground_state": {"method": "r²SCAN", "program": "dft", "energy_above_hull_meV_per_atom": 93, "magnetic_order": "none"}, "notes_on_the_results": {"notes": ["The zone's boundary is listed only where a wave doubles the cell. The softest mode there has 49% of its kinetic energy on Se, 31% on Mg and 19% on P, and moves the atoms mostly perpendicular to c. Se moves furthest.", "The spectrum has no gap wider than 6 cm⁻¹.", "The remaining notes are on the crystal's structure and ground state.", "At its size, the gap in r²SCAN is typically 20 to 40% too narrow, by our tests, and can be under half the real one."]}, "run_times": {"this_property": ["r²SCAN single point (8 atoms, 512 k-points): 16 s on 4 vCPUs (AMD EPYC).", "r²SCAN single point, 56 runs: from 14 s (8 atoms, 512 k-points) to 72 s (16 atoms, 256 k-points) on 16 vCPUs, summing to 25 min.", "r²SCAN DFPT permittivity and Born charges with their ground state (8 atoms, 169 k-points, 512-point k-mesh for the density and further k-points of its own for the field's response): 38 s on 16 vCPUs (AMD EPYC).", "phonopy, phonon spectrum and thermal properties from given force constants (8 atoms): 2 s on 4 vCPUs (AMD EPYC).", "phonopy, phonon density of states from given force constants (8 atoms): 2 s on 4 vCPUs (AMD EPYC).", "phonopy, phonon dispersion from given force constants (8 atoms): 2 s on 4 vCPUs (AMD EPYC).", "Together these used 6.9 vCPU-hours."]}}